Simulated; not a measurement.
{"formula": "Ba3In2P4", "space_group": "Pnnm", "property": "Bader charges", "method": {"name": "r²SCAN+rVV10, with Bader's analysis of the density", "program": "our DFT code", "known_error": "In our tests on over 100 crystals, our DFT code's and VASP's mean charges of an element differed by 0.01 e in the median, and by about 0.3 e at most, in perchlorates, where our DFT code's match a calculation with all the electrons."}, "notes": ["Sites are numbered by element in the order of the structure's list, and are given only where an element's atoms differ by 0.05 e or more.", "A Bader charge is not an oxidation state: in a salt it's usually smaller, and in an alloy it also counts how the atoms share the space.", "Our own script averages the atoms' charges, and gives any maximum of the density on a bond between two like atoms of a non-metal or metalloid to those atoms."], "caution": "The crystal's structure or ground state is in some doubt; see the notes after the results.", "values": {"mean_charges_e": {"Ba": 1.35, "In": 0.78, "P": -1.4}, "charges_of_unlike_sites_e": {"P1": -1.38, "P2": -1.43}, "mean_basin_volumes_Å3": {"Ba": 28.4, "In": 22.3, "P": 35.5}}, "structure": {"cell": {"a": 7.395, "b": 16.759, "c": 4.386}, "sites": [["Ba", "2a", 0, 0, 0], ["Ba", "4g", 0.3101, 0.2028, 0], ["In", "4g", 0.1268, 0.4179, 0], ["P", "4g", 0.2221, 0.5664, 0], ["P", "4g", 0.2604, 0.8399, 0]], "relaxed_in": "r²SCAN+rVV10", "starting_structure": "a guess, made by putting other elements into another crystal's structure, and relaxing or resizing it with learned potentials"}, "ground_state": {"method": "r²SCAN+rVV10", "program": "our DFT code", "energy_above_hull_meV_per_atom": 11, "magnetic_order": "none"}, "notes_on_the_results": {"notes": ["The remaining notes are on the crystal's structure and ground state.", "The crystal lies 11 meV per atom above another structure of this formula, one from the Materials Project in space group C2/c.", "At its size, the gap in r²SCAN+rVV10 is typically 20 to 40% too narrow, by our tests, and can be under half the real one."]}, "run_times": {"this_property": ["Our DFT code, r²SCAN+rVV10 single point with Bader charges (18 atoms, 80 k-points): 17 s on 16 vCPUs (AMD EPYC)."]}}